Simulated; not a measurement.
{"formula": "MnTi2F9", "space_group": "C2/m", "property": "lattice thermal conductivity", "of": {"temperature_K": 300}, "method": {"name": "harmonic phonons by finite displacements in r²SCAN+U", "program": "Our DFT code for the forces and phonopy 4.13 for the interpolation, with our own scripts for the force constants and sums", "known_error": "In our tests of r²SCAN, 11 of 136 crystals with a measured structure had an imaginary mode, and in 7 crystals whose lowest mode was at 20i to 73i cm⁻¹, VASP's lay within 9 cm⁻¹ of it."}, "notes": ["The electrons are smeared by 0.15 eV, which weakens any anomaly that comes from the Fermi surface.", "r²SCAN can invent an imaginary mode in a magnetic metal: in our test it gave a stable ferromagnet (hcp Co) a large one, in two programs.", "The k-points can move a metal's low modes far: in our tests a denser mesh raised one by half in one metal, and made a large imaginary one real in another.", "The remaining notes are on the crystal's structure and ground state.", "r²SCAN+U can choose the wrong magnetic order, or give one to a crystal that really has none.", "With a U, an order of the d orbitals can distort a crystal far more than it really does."], "caution": "Some of these results are doubtful; see the notes after them.", "structure": {"cell": {"a": 9.662, "b": 5.588, "c": 6.89, "beta": 90.1}, "sites": [["Mn", "2a", 0, 0, 0], ["Ti", "4i", 0.3328, 0, 0.6658], ["F", "2d", 0, 0.5, 0.5], ["F", "4f", 0.25, 0.25, 0.5], ["F", "4i", 0.1736, 0, 0.8148], ["F", "8j", 0.0841, 0.2594, 0.1824]], "relaxed_in": "r²SCAN+U (U = 1.7 eV on Mn and 1.4 eV on Ti)", "starting_structure": "a calculated one, made by putting other elements into a structure from the Materials Project or the Crystallography Open Database and relaxing it with the learned potential PET-OMat"}, "values": {"conductivity_W_per_m_K": null}, "ground_state": {"method": "r²SCAN+U", "program": "our DFT code", "energy_above_hull_meV_per_atom": 30, "magnetic_order": "ferromagnetic", "kind_of_order_is_decided_in_this_method": false}, "notes_on_the_results": {"notes": ["No conductivity was calculated, since the Boltzmann equation needs every phonon to be real.", "The imaginary modes weren't calculated again with more k-points, although too few can make one where the bands are steep.", "There are imaginary modes at 5 of the 6 wavevectors that were calculated. The lowest calculated mode is 177i cm⁻¹ at Γ. It has 91% of its kinetic energy on F. F moves furthest. So the crystal, as calculated, would distort at 0 K, unless zero-point motion prevents it. Heat can make such a structure stable, which harmonic phonons can't show.", "Its d or f orbitals are ordered, and how its modes split depends on which of their states the search found.", "The remaining notes are on the crystal's structure and ground state.", "The crystal's structure is within 0.1 Å of space group P-3m1.", "The crystal's relaxation began in space group P-3m1 with 12 atoms in the primitive cell, and didn't keep that symmetry.", "The magnetic order is undecided, since the lowest states are too close to rank with confidence.", "The crystal comes out as a metal with its U, which suits insulators: a U favours moments, and an order of charges or orbitals that would open a gap can be missed."]}, "run_times": {"this_property": ["Our DFT code, r²SCAN+U single point, 104 runs (spin-polarised): from 22 s (12 atoms, 384 k-points) to 3.7 min (24 atoms, 192 k-points) on 16 vCPUs, summing to 4.3 h.", "phonopy, phonon spectrum and thermal properties from given force constants (12 atoms): 2 s on 4 vCPUs (AMD EPYC).", "phonopy, phonon density of states from given force constants (12 atoms): 2 s on 4 vCPUs (AMD EPYC).", "Together these used 69 vCPU-hours."]}}